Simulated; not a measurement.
{"formula": "VNiAs", "space_group": "Pnma", "property": "Bader charges", "method": {"name": "r²SCAN, with Bader's analysis of the density", "program": "our DFT code", "known_error": "In our tests on over 100 crystals, our DFT code's and VASP's mean charges of an element differed by 0.01 e in the median, and by about 0.3 e at most, in perchlorates, where our DFT code's match a calculation with all the electrons."}, "notes": ["A Bader charge is not an oxidation state: in a salt it's usually smaller, and in an alloy it also counts how the atoms share the space.", "Our own script averages the atoms' charges, and gives any maximum of the density on a bond between two like atoms of a non-metal or metalloid to those atoms.", "Electrons between the atoms, as in an electride, count as an atom's unless the density has a maximum there.", "The remaining notes are on the crystal's structure and ground state.", "r²SCAN can give a metal moments that are too large, or that the real one lacks, and can choose the wrong order.", "r²SCAN's large moments on V made several metals' volumes over 5% too large in our tests."], "caution": "The crystal's structure or ground state is in some doubt; see the notes after the results.", "values": {"mean_charges_e": {"V": 1.1, "Ni": -0.16, "As": -0.95}, "mean_basin_volumes_Å3": {"V": 10.7, "Ni": 11.8, "As": 17.3}}, "structure": {"cell": {"a": 6.081, "b": 3.7, "c": 7.058}, "sites": [["V", "4c", 0.0273, 0.25, 0.1722], ["Ni", "4c", 0.1442, 0.25, 0.5642], ["As", "4c", 0.2638, 0.25, 0.8758]], "relaxed_in": "r²SCAN", "starting_structure": "a calculated one from the Materials Project"}, "ground_state": {"method": "r²SCAN", "program": "our DFT code", "energy_above_hull_meV_per_atom": 0, "magnetic_order": "antiferromagnetic"}, "notes_on_the_results": {"notes": ["The remaining notes are on the crystal's structure and ground state.", "Learned potentials relaxed some other structures of this formula and put them higher, and DFT didn't calculate them, so one may still be lower.", "In its magnetic order, a distortion shifts atoms by up to 0.01 Å, which is averaged out in the structure that is given."]}, "run_times": {"this_property": ["Our DFT code, r²SCAN single point with Bader charges (24 atoms, 300 k-points, spin-polarised): 86 s on 16 vCPUs (AMD EPYC)."]}}